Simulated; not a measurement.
{"series": "Guests on S's site in CdS (P6_3mc)", "what_changes": "the guest", "about": "These values are gathered from the members' own records, and the series may have further members that aren't given here. A pair of members is compared in the methods that have both. The methods disagree on it if two put it in opposite orders, each by more than any stated margin, and it's otherwise too close to tell if one is within that margin. Signs are counted likewise. A percentage is null where the mean size is within the margin. Agreement between methods doesn't show that they're right.", "quantities": [{"quantity": "the donor level, at which it stops being positive, in eV below the conduction-band bottom", "methods_and_checks": ["Each member is one guest atom in a supercell at one k-point, corrected for the cell's size, and usually by a larger cell in r²SCAN, which in narrow gaps has four. With VASP its structures were searched for in PBEsol and relaxed in r²SCAN, with rVV10 where that is named. The hybrids HSE06 and DD-RSH-CAM, in our DFT code, start mainly from those and from each other's, and r²SCAN's levels are set against HSE06's band edges, so the three aren't independent. Spin–orbit coupling is left out. Where an element has several sites, members may be on different ones. A value that isn't settled is left out, and the members' own records have further doubts. On 104 measured levels r²SCAN was 14% of the gap off on average, which passed our mark. It missed on 3d metals on a site and in Ge. On 105 measured levels HSE06 was 13% of the gap off on average, which passed our mark. It missed on 3d metals on a site, on interstitials and in Ge. On 98 measured levels DD-RSH-CAM was 16% of the gap off on average, which passed our mark. It missed on 3d metals on a site, on interstitials, in Ge, on single acceptors, on interstitial hydrogen and on 3d metals. The tests of the method as it's run here weren't blind: the calculation, and our rules for which values count, were refined after results on those cases had been seen, though nothing was fitted to them. In earlier blind tests against measurement, all three passed our mark on hydrogen and missed it on single donors, and r²SCAN passed it on 3d metals and missed it on single acceptors. A level in the gap is never negative, so the tally of signs says nothing here."], "members": [{"member": "H", "note": "It is (+1/−1) in r²SCAN+rVV10 and DD-RSH-CAM. A hydrogen-like model gives it in HSE06.", "r²SCAN+rVV10": 0.22, "HSE06": 0.03, "DD-RSH-CAM": 0.16}, {"member": "B", "note": "It is (+1/−1) in each method. It was also given starting structures that our other runs suggested, which other members may have lacked.", "r²SCAN+rVV10": 0.45, "HSE06": 0.32, "DD-RSH-CAM": 0.49}, {"member": "C", "note": "It is (+2/0) in each method.", "r²SCAN+rVV10": 1.6, "HSE06": 1.34, "DD-RSH-CAM": 1.61}, {"member": "O", "note": "It is (+2/0) in DD-RSH-CAM. None was found in r²SCAN+rVV10 and HSE06.", "DD-RSH-CAM": 2.57}, {"member": "F", "note": "It is (+1/−1) in r²SCAN+rVV10 and DD-RSH-CAM. A hydrogen-like model gives it in HSE06.", "r²SCAN+rVV10": 0.2, "HSE06": 0.03, "DD-RSH-CAM": 0.17}, {"member": "Si", "note": "It is (+2/0) in HSE06 and DD-RSH-CAM. HSE06 isn't given the part of the larger supercell's change that it has already gained.", "r²SCAN+rVV10": 1.22, "HSE06": 1.02, "DD-RSH-CAM": 1.22}, {"member": "P", "note": "It isn't settled in r²SCAN+rVV10. It was also given starting structures that our other runs suggested, which other members may have lacked.", "HSE06": 1.61, "DD-RSH-CAM": 1.77}, {"member": "Cl", "note": "A hydrogen-like model gives it in each method.", "r²SCAN+rVV10": 0.03, "HSE06": 0.03, "DD-RSH-CAM": 0.03}, {"member": "Ge", "r²SCAN+rVV10": 1.18, "HSE06": 1.04, "DD-RSH-CAM": 1.22}, {"member": "As", "note": "It is (+3/0) in HSE06 and DD-RSH-CAM. It isn't settled in r²SCAN+rVV10. It was also given starting structures that our other runs suggested, which other members may have lacked.", "HSE06": 1.73, "DD-RSH-CAM": 1.94}, {"member": "Se", "note": "It is (+2/0) in DD-RSH-CAM. None was found in r²SCAN+rVV10 and HSE06.", "DD-RSH-CAM": 2.65}, {"member": "Br", "note": "A hydrogen-like model gives it in each method.", "r²SCAN+rVV10": 0.03, "HSE06": 0.03, "DD-RSH-CAM": 0.03}, {"member": "Sn", "note": "It was also given starting structures that our other runs suggested, which other members may have lacked.", "r²SCAN+rVV10": 0.9, "HSE06": 0.8, "DD-RSH-CAM": 0.99}, {"member": "Sb", "note": "It isn't settled in r²SCAN+rVV10. It was also given starting structures that our other runs suggested, which other members may have lacked.", "HSE06": 1.6, "DD-RSH-CAM": 1.82}, {"member": "Te", "note": "It is (+2/0) in DD-RSH-CAM. None was found in r²SCAN+rVV10. None is counted, though there may be one, in HSE06.", "DD-RSH-CAM": 2.48}, {"member": "I", "note": "A hydrogen-like model gives it in each method.", "r²SCAN+rVV10": 0.03, "HSE06": 0.03, "DD-RSH-CAM": 0.03}, {"member": "Bi", "note": "It was also given starting structures that our other runs suggested, which other members may have lacked.", "r²SCAN+rVV10": 1.29, "HSE06": 1.31, "DD-RSH-CAM": 1.53}], "agreement": {"margin": 0.05, "all methods": {"on_each_member's_sign": {"agree": 9, "disagree": 0, "too_close_to_tell": 5}, "on_each_pair's_order": {"agree": 78, "disagree": 0, "too_close_to_tell": 13}}, "HSE06 against DD-RSH-CAM": {"on_each_member's_sign": {"agree": 9, "disagree": 0, "too_close_to_tell": 5}, "on_each_pair's_order": {"agree": 78, "disagree": 0, "too_close_to_tell": 13}, "mean_difference": -0.149, "mean_absolute_difference_as_percent_of_the_mean_size": 16.1, "mean_absolute_difference_in_changes_between_members_as_percent_of_their_mean_size": 11.2}, "r²SCAN+rVV10 against DD-RSH-CAM": {"on_each_member's_sign": {"agree": 8, "disagree": 0, "too_close_to_tell": 3}, "on_each_pair's_order": {"agree": 50, "disagree": 0, "too_close_to_tell": 5}, "mean_difference": -0.03, "mean_absolute_difference_as_percent_of_the_mean_size": 6.8, "mean_absolute_difference_in_changes_between_members_as_percent_of_their_mean_size": 10.7}}}, {"quantity": "the acceptor level, at which it turns negative, in eV above the valence-band top", "methods_and_checks": ["Each member is one guest atom in a supercell at one k-point, corrected for the cell's size, and usually by a larger cell in r²SCAN, which in narrow gaps has four. With VASP its structures were searched for in PBEsol and relaxed in r²SCAN, with rVV10 where that is named. The hybrids HSE06 and DD-RSH-CAM, in our DFT code, start mainly from those and from each other's, and r²SCAN's levels are set against HSE06's band edges, so the three aren't independent. Spin–orbit coupling is left out. Where an element has several sites, members may be on different ones. A value that isn't settled is left out, and the members' own records have further doubts. On 104 measured levels r²SCAN was 14% of the gap off on average, which passed our mark. It missed on 3d metals on a site and in Ge. On 105 measured levels HSE06 was 13% of the gap off on average, which passed our mark. It missed on 3d metals on a site, on interstitials and in Ge. On 98 measured levels DD-RSH-CAM was 16% of the gap off on average, which passed our mark. It missed on 3d metals on a site, on interstitials, in Ge, on single acceptors, on interstitial hydrogen and on 3d metals. The tests of the method as it's run here weren't blind: the calculation, and our rules for which values count, were refined after results on those cases had been seen, though nothing was fitted to them. In earlier blind tests against measurement, all three passed our mark on hydrogen and missed it on single donors, and r²SCAN passed it on 3d metals and missed it on single acceptors. A level in the gap is never negative, so the tally of signs says nothing here."], "members": [{"member": "H", "note": "It is (+1/−1) in r²SCAN+rVV10 and DD-RSH-CAM. None was found in HSE06.", "r²SCAN+rVV10": 2.01, "DD-RSH-CAM": 2.65}, {"member": "B", "note": "It is (+1/−1) in each method. It was also given starting structures that our other runs suggested, which other members may have lacked.", "r²SCAN+rVV10": 1.78, "HSE06": 1.91, "DD-RSH-CAM": 2.32}, {"member": "C", "r²SCAN+rVV10": 1.15, "HSE06": 1.18, "DD-RSH-CAM": 1.68}, {"member": "N", "r²SCAN+rVV10": 0.64, "HSE06": 0.59, "DD-RSH-CAM": 1.17}, {"member": "O", "note": "None was found in each method."}, {"member": "F", "note": "It is (+1/−1) in r²SCAN+rVV10 and DD-RSH-CAM. None was found in HSE06.", "r²SCAN+rVV10": 2.03, "DD-RSH-CAM": 2.64}, {"member": "Si", "note": "HSE06 isn't given the part of the larger supercell's change that it has already gained.", "r²SCAN+rVV10": 1.51, "HSE06": 1.58, "DD-RSH-CAM": 2.0}, {"member": "P", "note": "It rests on a trapped carrier's orbital in r²SCAN+rVV10. It was also given starting structures that our other runs suggested, which other members may have lacked.", "r²SCAN+rVV10": 0.91, "HSE06": 0.81, "DD-RSH-CAM": 1.2}, {"member": "Cl", "note": "None was found in each method."}, {"member": "Ge", "r²SCAN+rVV10": 1.64, "HSE06": 1.71, "DD-RSH-CAM": 2.12}, {"member": "As", "note": "It rests on a trapped carrier's orbital in r²SCAN+rVV10. It was also given starting structures that our other runs suggested, which other members may have lacked.", "r²SCAN+rVV10": 1.09, "HSE06": 1.01, "DD-RSH-CAM": 1.39}, {"member": "Se", "note": "None was found in r²SCAN+rVV10 and HSE06. None is counted, though there may be one, in DD-RSH-CAM."}, {"member": "Br", "note": "None was found in each method."}, {"member": "Sn", "note": "It was also given starting structures that our other runs suggested, which other members may have lacked.", "r²SCAN+rVV10": 1.87, "HSE06": 1.92, "DD-RSH-CAM": 2.32}, {"member": "Sb", "note": "It rests on a trapped carrier's orbital in r²SCAN+rVV10. It was also given starting structures that our other runs suggested, which other members may have lacked.", "r²SCAN+rVV10": 1.34, "HSE06": 1.28, "DD-RSH-CAM": 1.66}, {"member": "Te", "note": "None was found in r²SCAN+rVV10. None is counted, though there may be one, in HSE06 and DD-RSH-CAM."}, {"member": "I", "note": "None was found in each method."}, {"member": "Bi", "note": "It was also given starting structures that our other runs suggested, which other members may have lacked.", "r²SCAN+rVV10": 1.46, "HSE06": 1.45, "DD-RSH-CAM": 1.83}], "agreement": {"margin": 0.05, "all methods": {"on_each_member's_sign": {"agree": 12, "disagree": 0}, "on_each_pair's_order": {"agree": 61, "disagree": 0, "too_close_to_tell": 5}}, "DD-RSH-CAM against r²SCAN+rVV10": {"on_each_member's_sign": {"agree": 12, "disagree": 0}, "on_each_pair's_order": {"agree": 61, "disagree": 0, "too_close_to_tell": 5}, "mean_difference": 0.462, "mean_absolute_difference_as_percent_of_the_mean_size": 31.8, "mean_absolute_difference_in_changes_between_members_as_percent_of_their_mean_size": 26.6}, "HSE06 against r²SCAN+rVV10": {"on_each_member's_sign": {"agree": 10, "disagree": 0}, "on_each_pair's_order": {"agree": 43, "disagree": 0, "too_close_to_tell": 2}, "mean_difference": 0.005, "mean_absolute_difference_as_percent_of_the_mean_size": 4.9, "mean_absolute_difference_in_changes_between_members_as_percent_of_their_mean_size": 19.5}}}, {"quantity": "formation energy from the elements at 0 K, with the Fermi level in mid-gap, in eV", "methods_and_checks": ["The guest comes from its element at 0 K, and any atom that it replaces returns to its own, so no compound limits their chemical potentials. The Fermi level is in the middle of HSE06's gap, and each method has its own lowest charge there. The elements have r²SCAN's structures and magnetic orders in each method, but for weak moments and moves worth under 0.05 eV, and any change that r²SCAN found in a larger supercell is added in each. Unless it's noted otherwise, the r²SCAN and rev-vdW-DF2 values are VASP's, shifted by our DFT code's difference from it on single points in r²SCAN. The HSE06 value comes from the same code and supercells as its levels, with no dispersion forces. The rev-vdW-DF2 value comes from single points in VASP on r²SCAN's structures and spins, at each charge within 0.5 eV of the lowest in r²SCAN. HSE06's and rev-vdW-DF2's formation energies haven't been checked against measurements."], "members": [{"member": "H", "r²SCAN+rVV10": 2.47, "HSE06": 2.23, "rev-vdW-DF2": 2.23}, {"member": "B", "note": "It was also given starting structures that our other runs suggested, which other members may have lacked.", "r²SCAN+rVV10": 5.11, "HSE06": 5.05, "rev-vdW-DF2": 4.52}, {"member": "C", "note": "The charge in mid-gap is 0 in r²SCAN+rVV10, 0 in HSE06, −1 in rev-vdW-DF2.", "r²SCAN+rVV10": 6.55, "HSE06": 6.78, "rev-vdW-DF2": 6.22}, {"member": "N", "r²SCAN+rVV10": 3.64, "rev-vdW-DF2": 3.31}, {"member": "O", "r²SCAN+rVV10": -0.45, "HSE06": -0.2, "rev-vdW-DF2": -0.66}, {"member": "F", "r²SCAN+rVV10": -1.69, "HSE06": -1.73, "rev-vdW-DF2": -1.7}, {"member": "Si", "note": "The charge in mid-gap is 0 in r²SCAN+rVV10, +2 in HSE06, 0 in rev-vdW-DF2. HSE06 isn't given the part of the larger supercell's change that it has already gained.", "r²SCAN+rVV10": 4.52, "HSE06": 4.47, "rev-vdW-DF2": 4.18}, {"member": "P", "note": "It was also given starting structures that our other runs suggested, which other members may have lacked.", "r²SCAN+rVV10": 2.44, "HSE06": 2.49, "rev-vdW-DF2": 2.28}, {"member": "Cl", "r²SCAN+rVV10": -0.82, "HSE06": -0.68, "rev-vdW-DF2": -0.77}, {"member": "Ge", "note": "The charge in mid-gap is 0 in r²SCAN+rVV10, +1 in HSE06, +2 in rev-vdW-DF2.", "r²SCAN+rVV10": 4.11, "HSE06": 4.16, "rev-vdW-DF2": 3.73}, {"member": "As", "note": "It was also given starting structures that our other runs suggested, which other members may have lacked.", "r²SCAN+rVV10": 2.52, "HSE06": 2.59, "rev-vdW-DF2": 2.41}, {"member": "Se", "r²SCAN+rVV10": 0.15, "HSE06": 0.12, "rev-vdW-DF2": 0.22}, {"member": "Br", "r²SCAN+rVV10": -0.29, "HSE06": -0.35, "rev-vdW-DF2": -0.2}, {"member": "Sn", "note": "It was also given starting structures that our other runs suggested, which other members may have lacked.", "r²SCAN+rVV10": 3.77, "HSE06": 3.88, "rev-vdW-DF2": 3.27}, {"member": "Sb", "note": "It was also given starting structures that our other runs suggested, which other members may have lacked.", "r²SCAN+rVV10": 2.89, "HSE06": 3.04}, {"member": "Te", "r²SCAN+rVV10": 0.79, "HSE06": 0.78, "rev-vdW-DF2": 0.88}, {"member": "I", "r²SCAN+rVV10": 0.28, "HSE06": 0.29, "rev-vdW-DF2": 0.37}, {"member": "Bi", "note": "It was also given starting structures that our other runs suggested, which other members may have lacked.", "r²SCAN+rVV10": 3.34, "HSE06": 3.47, "rev-vdW-DF2": 3.23}], "agreement": {"margin": 0.1, "all methods": {"on_each_member's_sign": {"agree": 18, "disagree": 0}, "on_each_pair's_order": {"agree": 145, "disagree": 1, "too_close_to_tell": 6}}, "HSE06 against r²SCAN+rVV10": {"on_each_member's_sign": {"agree": 17, "disagree": 0}, "on_each_pair's_order": {"agree": 132, "disagree": 1, "too_close_to_tell": 3}, "mean_difference": 0.0412, "mean_absolute_difference_as_percent_of_the_mean_size": 4.0, "mean_absolute_difference_in_changes_between_members_as_percent_of_their_mean_size": 5.1}, "rev-vdW-DF2 against r²SCAN+rVV10": {"on_each_member's_sign": {"agree": 17, "disagree": 0}, "on_each_pair's_order": {"agree": 130, "disagree": 0, "too_close_to_tell": 6}, "mean_difference": -0.172, "mean_absolute_difference_as_percent_of_the_mean_size": 8.6, "mean_absolute_difference_in_changes_between_members_as_percent_of_their_mean_size": 9.1}}}, {"quantity": "its charge with the Fermi level in mid-gap", "methods_and_checks": ["Each member is one guest atom in a supercell at one k-point, corrected for the cell's size, and usually by a larger cell in r²SCAN, which in narrow gaps has four. With VASP its structures were searched for in PBEsol and relaxed in r²SCAN, with rVV10 where that is named. The hybrids HSE06 and DD-RSH-CAM, in our DFT code, start mainly from those and from each other's, and r²SCAN's levels are set against HSE06's band edges, so the three aren't independent. Spin–orbit coupling is left out. Where an element has several sites, members may be on different ones. A value that isn't settled is left out, and the members' own records have further doubts. On 104 measured levels r²SCAN was 14% of the gap off on average, which passed our mark. It missed on 3d metals on a site and in Ge. On 105 measured levels HSE06 was 13% of the gap off on average, which passed our mark. It missed on 3d metals on a site, on interstitials and in Ge. On 98 measured levels DD-RSH-CAM was 16% of the gap off on average, which passed our mark. It missed on 3d metals on a site, on interstitials, in Ge, on single acceptors, on interstitial hydrogen and on 3d metals. The tests of the method as it's run here weren't blind: the calculation, and our rules for which values count, were refined after results on those cases had been seen, though nothing was fitted to them. In earlier blind tests against measurement, all three passed our mark on hydrogen and missed it on single donors, and r²SCAN passed it on 3d metals and missed it on single acceptors. In the tallies, a charge of 0 or two equal charges count as too close to tell."], "members": [{"member": "H", "r²SCAN+rVV10": 1.0, "HSE06": 1.0, "DD-RSH-CAM": 1.0}, {"member": "B", "note": "It was also given starting structures that our other runs suggested, which other members may have lacked.", "r²SCAN+rVV10": 1.0, "HSE06": 1.0, "DD-RSH-CAM": 1.0}, {"member": "C", "r²SCAN+rVV10": 0.0, "HSE06": 0.0, "DD-RSH-CAM": 0.0}, {"member": "N", "r²SCAN+rVV10": -1.0}, {"member": "O", "r²SCAN+rVV10": 0.0, "HSE06": 0.0, "DD-RSH-CAM": 0.0}, {"member": "F", "r²SCAN+rVV10": 1.0, "HSE06": 1.0, "DD-RSH-CAM": 1.0}, {"member": "Si", "note": "HSE06 isn't given the part of the larger supercell's change that it has already gained.", "r²SCAN+rVV10": 0.0, "HSE06": 2.0, "DD-RSH-CAM": 2.0}, {"member": "P", "note": "It was also given starting structures that our other runs suggested, which other members may have lacked.", "r²SCAN+rVV10": -1.0, "HSE06": -1.0, "DD-RSH-CAM": -1.0}, {"member": "Cl", "r²SCAN+rVV10": 1.0, "HSE06": 1.0, "DD-RSH-CAM": 1.0}, {"member": "Ge", "r²SCAN+rVV10": 0.0, "HSE06": 1.0, "DD-RSH-CAM": 2.0}, {"member": "As", "note": "It was also given starting structures that our other runs suggested, which other members may have lacked.", "r²SCAN+rVV10": -1.0, "HSE06": -1.0, "DD-RSH-CAM": -1.0}, {"member": "Se", "r²SCAN+rVV10": 0.0, "HSE06": 0.0, "DD-RSH-CAM": 0.0}, {"member": "Br", "r²SCAN+rVV10": 1.0, "HSE06": 1.0, "DD-RSH-CAM": 1.0}, {"member": "Sn", "note": "It was also given starting structures that our other runs suggested, which other members may have lacked.", "r²SCAN+rVV10": 2.0, "HSE06": 2.0, "DD-RSH-CAM": 2.0}, {"member": "Sb", "note": "It was also given starting structures that our other runs suggested, which other members may have lacked.", "r²SCAN+rVV10": 0.0, "HSE06": 0.0, "DD-RSH-CAM": 0.0}, {"member": "Te", "r²SCAN+rVV10": 0.0, "HSE06": 0.0, "DD-RSH-CAM": 0.0}, {"member": "I", "r²SCAN+rVV10": 1.0, "HSE06": 1.0, "DD-RSH-CAM": 1.0}, {"member": "Bi", "note": "It was also given starting structures that our other runs suggested, which other members may have lacked.", "r²SCAN+rVV10": 0.0, "HSE06": 0.0, "DD-RSH-CAM": 0.0}], "agreement": {"all methods": {"on_each_member's_sign": {"agree": 9, "disagree": 0, "too_close_to_tell": 8}, "on_each_pair's_order": {"agree": 78, "disagree": 12, "too_close_to_tell": 46}}, "HSE06 against r²SCAN+rVV10": {"on_each_member's_sign": {"agree": 9, "disagree": 0, "too_close_to_tell": 8}, "on_each_pair's_order": {"agree": 79, "disagree": 6, "too_close_to_tell": 51}, "mean_difference": 0.176, "mean_absolute_difference_as_percent_of_the_mean_size": 30.0, "mean_absolute_difference_in_changes_between_members_as_percent_of_their_mean_size": 39.7}, "DD-RSH-CAM against r²SCAN+rVV10": {"on_each_member's_sign": {"agree": 9, "disagree": 0, "too_close_to_tell": 8}, "on_each_pair's_order": {"agree": 78, "disagree": 12, "too_close_to_tell": 46}, "mean_difference": 0.235, "mean_absolute_difference_as_percent_of_the_mean_size": 40.0, "mean_absolute_difference_in_changes_between_members_as_percent_of_their_mean_size": 51.7}}}, {"quantity": "the distance from the guest to its nearest atom at that charge, in Å", "methods_and_checks": ["It is VASP's, in the first supercell, after a search in PBEsol, and wasn't checked against measurement. Each functional relaxes from the last one's structure, and stops once it's predicted to gain under 8 meV more (16 in r²SCAN, after its first step), so distances may be a few hundredths of an Å off its own minimum, or still the last one's."], "members": [{"member": "H", "r²SCAN+rVV10": 1.92}, {"member": "B", "note": "It was also given starting structures that our other runs suggested, which other members may have lacked.", "r²SCAN+rVV10": 1.83}, {"member": "C", "r²SCAN+rVV10": 2.23}, {"member": "N", "r²SCAN+rVV10": 2.16}, {"member": "O", "r²SCAN+rVV10": 2.26}, {"member": "F", "r²SCAN+rVV10": 2.35}, {"member": "Si", "note": "HSE06 isn't given the part of the larger supercell's change that it has already gained.", "r²SCAN+rVV10": 2.53}, {"member": "P", "note": "It was also given starting structures that our other runs suggested, which other members may have lacked.", "r²SCAN+rVV10": 2.45}, {"member": "Cl", "r²SCAN+rVV10": 2.74}, {"member": "Ge", "r²SCAN+rVV10": 2.57}, {"member": "As", "note": "It was also given starting structures that our other runs suggested, which other members may have lacked.", "r²SCAN+rVV10": 2.53}, {"member": "Se", "r²SCAN+rVV10": 2.62}, {"member": "Br", "r²SCAN+rVV10": 2.82}, {"member": "Sn", "note": "It was also given starting structures that our other runs suggested, which other members may have lacked.", "r²SCAN+rVV10": 2.53}, {"member": "Sb", "note": "It was also given starting structures that our other runs suggested, which other members may have lacked.", "r²SCAN+rVV10": 2.71}, {"member": "Te", "r²SCAN+rVV10": 2.75}, {"member": "I", "r²SCAN+rVV10": 2.92}, {"member": "Bi", "note": "It was also given starting structures that our other runs suggested, which other members may have lacked.", "r²SCAN+rVV10": 2.76}]}]}